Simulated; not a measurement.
{"formula": "Ag2Zn5", "space_group": "R-3m", "property": "electric field gradients and quadrupole couplings", "method": {"name": "r²SCAN", "program": "dft", "known_error": "In our tests on 74 crystals, 83 quadrupole couplings of various elements lay typically 10% from the measured ones, and within 25% four times in five, though small ones can be far off."}, "notes": ["The gradients are for atoms at rest. Vzz is the tensor's principal value of largest size. A coupling is the size of eQVzz/h, for the isotope's tabulated quadrupole moment Q (Stone, IAEA, INDC(NDS)-0833, 2021). A site's number counts its element's sites in the structure's order."], "caution": "Some of these results are doubtful; see the notes after them.", "values": {"sites": {"Ag": {"Vzz_1e21_V_per_m2": 0.48, "asymmetry": 0.0}, "Zn1": {"Vzz_1e21_V_per_m2": -2.93, "asymmetry": 0.0, "Vzz_axis": "along c (towards a neighbouring Ag)", "isotope": "67Zn", "quadrupole_coupling_size_MHz": 8.63, "highest_NQR_line_MHz": 2.59}, "Zn2": {"Vzz_1e21_V_per_m2": -0.3, "asymmetry": 0.0, "Vzz_axis": "along c (along its bonds to Ag and Zn)", "isotope": "67Zn", "quadrupole_coupling_size_MHz": 0.884, "highest_NQR_line_MHz": 0.265}, "Zn3": {"Vzz_1e21_V_per_m2": 1.42, "asymmetry": 0.0, "Vzz_axis": "along c (towards a neighbouring Zn)", "isotope": "67Zn", "quadrupole_coupling_size_MHz": 4.18, "highest_NQR_line_MHz": 1.26}}}, "structure": {"cell": {"a": 4.381, "c": 18.997}, "sites": [["Ag", "6c", 0, 0, 0.1368], ["Zn", "3a", 0, 0, 0], ["Zn", "6c", 0, 0, 0.2828], ["Zn", "6c", 0, 0, 0.4259]], "relaxed_in": "r²SCAN", "starting_structure": "a calculated one from the Alexandria database"}, "ground_state": {"method": "r²SCAN", "program": "dft", "energy_above_hull_meV_per_atom": 70, "magnetic_order": "none"}, "notes_on_the_results": {"notes": ["At Zn2, a coarser mesh of k-points changes the gradient by 10%.", "At Ag, a coarser mesh of k-points may change the gradient by up to a quarter, or by 0.04 × 10²¹ V/m² where it is small.", "The remaining notes are on the crystal's structure and ground state.", "Another structure of this formula, one from Alexandria in space group C2/m, lies 35 meV per atom below the crystal."]}, "run_times": {"this_property": ["r²SCAN single point with electric field gradients (7 atoms, 4,000 k-points): 18 s on 16 vCPUs (Intel Xeon).", "r²SCAN single point with electric field gradients (7 atoms, 2,048 k-points): 38 s on 4 vCPUs (Intel Xeon).", "Together these used 7.3 vCPU-minutes."]}}